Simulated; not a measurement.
{"formula": "Y3MgC", "space_group": "Pm-3m", "property": "magnetic ground state among collinear orders", "method": {"name": "r²SCAN", "program": "dft", "known_error": "On metals with no moment on V to Ni or in an f shell in our tests, it told rightly whether a magnet has a net moment or is an antiferromagnet in 4 of 7, gave moments to 7 of 18 that have no magnetic order, and made weak magnets' moments several times too large. Its competing phases and elements may have used any of our builds. Put on one zero, their energies agreed within 0.13 meV per atom in nine of ten, but about one magnetic run in fifty ended in another state."}, "notes": ["The moments are spins alone, and a site's is that within a sphere whose radius is about 0.4 of its atom's shortest bond.", "r²SCAN can give a metal moments that are too large, or that the real one lacks, and can choose the wrong order."], "caution": "Some of these results are doubtful; see the notes after them.", "structure": {"cell": {"a": 4.99}, "sites": [["Y", "3c", 0, 0.5, 0.5], ["Mg", "1a", 0, 0, 0], ["C", "1b", 0.5, 0.5, 0.5]], "relaxed_in": "r²SCAN", "starting_structure": "a calculated one, made by putting other elements into a structure from the Materials Project or the Crystallography Open Database and relaxing it with the learned potential PET-OMat"}, "values": {"magnetic_order": "ferromagnetic", "kind_of_order_is_decided_in_this_method": true, "net_moment_μB_per_formula_unit": 1.09, "magnetisation_T": 0.1, "site_moments_μB": {"Y": 0.07, "Mg": 0.22, "C": -0.05}, "spin_polarisation_at_fermi_level_percent": -55, "list_of_orders": [{"order": "parallel spins", "energy_meV_per_magnetic_atom": 0}, {"order": "no moments", "energy_meV_per_magnetic_atom": 75}]}, "ground_state": {"method": "r²SCAN", "program": "dft", "energy_above_hull_meV_per_atom": 0}, "notes_on_the_results": {"notes": ["By their coarse meshes of k-points, the list's energies can be several meV off.", "The polarisation is averaged over about 0.1 eV, and is negative since it favours the minority spin.", "This is the lowest state found from six collinear starts. The list's distances and energies, per Mg, are from rougher runs with fewer k-points, on the structure relaxed from parallel spins. With the full k-points, and relaxed only where that promised a gain, the best other state lies 72 meV per Mg higher. Most of the moment lies outside the spheres of the atoms that count as magnetic, so these energies aren't couplings between those atoms' spins."]}}